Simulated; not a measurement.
{"formula": "Mg3Zn5Ga2", "space_group": "C2/c", "property": "plasma frequency and Fermi velocity", "method": {"name": "r²SCAN", "program": "The DFT code and BoltzTraP2 26.3.1", "known_error": "In our tests on 28 metals, its plasma frequencies missed the measured ones by 13% in the median and were mostly too high, most of all in the magnets Fe and FeSn, at 1.7 and 2.6 times the measured."}, "notes": ["BoltzTraP2 interpolated the bands from 3517 irreducible k-points. The sums over the Fermi surface are at 300 K, without spin–orbit coupling. The plasma frequency is Drude's, unscreened. All electrons are taken to have one mean free path λ, which isn't calculated. Correlations that make electrons heavier are left out.", "The remaining notes are on the crystal's structure and ground state.", "The crystal's structure is within 0.1 Å of space group Ibam."], "structure": {"cell": {"a": 8.395, "b": 19.598, "c": 5.62, "beta": 131.87}, "sites": [["Mg", "4e", 0, 0.0001, 0.25], ["Mg", "8f", 0.1562, 0.2726, 0.1563], ["Zn", "4e", 0, 0.1559, 0.25], ["Zn", "4e", 0, 0.5002, 0.25], ["Zn", "4e", 0, 0.8442, 0.25], ["Zn", "8f", 0.2237, 0.4137, 0.2245], ["Ga", "8f", 0.1664, 0.3766, 0.6671]], "relaxed_in": "r²SCAN", "starting_structure": "a calculated one from the Alexandria database"}, "values": {"plasma_frequency_eV": 5.35, "rms_fermi_velocity_1e5_m_per_s": 8.11, "resistivity_times_mean_free_path_1e-16_ohm_m2": 15.0, "lowest_plasma_frequency_eV": 4.67, "highest_plasma_frequency_eV": 5.93, "resistivity_times_mean_free_path_along_best_axis_1e-16_ohm_m2": 13.1, "resistivity_times_mean_free_path_along_worst_axis_1e-16_ohm_m2": 18.6}, "ground_state": {"method": "r²SCAN", "program": "dft", "energy_above_hull_meV_per_atom": 131, "magnetic_order": "none"}, "notes_on_the_results": {"notes": ["The plasma frequency is 5.93 eV along c, 5.37 normal to the bc plane and 4.67 along b, with a root mean square of 5.35. On their own k-mesh, these sums have 0.29 states per eV and atom at the Fermi level.", "The resistivity times λ is 13.1 × 10⁻¹⁶ Ω m² at 3° from c, 14.4 at 3° from the normal to the bc plane and 18.6 along b, with a harmonic mean of 15.0."]}, "run_times": {"this_property": ["r²SCAN single point with band energies, 11 runs (20 atoms, 128 k-points): from 29 s (bands at 77 k-points) to 2.6 min (bands at 1,173 k-points) on 16 vCPUs (Intel Xeon), summing to 16 min.", "BoltzTraP2, band interpolation and Boltzmann transport, 4 runs (20 atoms, 11 bands): from 6 s (77 irreducible k-points) to 16 s (1,378 irreducible k-points) on 4 vCPUs (AMD EPYC), summing to 39 s.", "BoltzTraP2, band interpolation and Boltzmann transport (20 atoms, 11 bands, 3,517 irreducible k-points): 42 s on 32 vCPUs (Intel Xeon).", "Together these used 4.7 vCPU-hours."]}}